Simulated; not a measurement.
{"step": "Ir(C2H4)2(acac)* → Ir(CH3C(O)CC(CH3)O)(C2H4)2* + H*", "abbreviations": {"acac": "acetylacetonate, C5H7O2"}, "face": "Ir(111)", "about": "Part of a network of reactions for the thermal atomic layer deposition of Ir on itself. The slab was cut from the crystal at rev-vdW-DF2's lattice (a = 3.859 Å), and is 11.1 Å thick, with its lowest 67% of atoms held. In rev-vdW-DF2's tests of this slab with Cl, CO and an adatom, a finer k-mesh than the energies' moved an energy of adsorption by up to 0.02 eV (1.0%), a wider cell (where the site was the same) by 0.05 eV (2.3%), and more held layers by 0.06 eV (2.9%), where the percentages are of those energies' mean size.", "method": "Plane-wave PAW DFT in our DFT code. rev-vdW-DF2 made the structures and vibrations, from starts that learned potentials proposed, and r²SCAN+rVV10, optB88-vdW and RPBE are single points on those structures. optB88-vdW is close kin to rev-vdW-DF2, so their agreement shows little, and RPBE has no dispersion, so it binds large fragments too weakly. A star marks what is adsorbed. Each fragment is alone in its cell on a clean face, where a film that grows is crowded and rough. Energies are electronic, with no zero-point energy unless they say so. The slab is Ir150, with its lowest 100 atoms held, in a cell of 1.61 nm² by 30 Å, with a dipole correction. Its k-mesh is 2×2 shifted for structures and 3×3 shifted for energies, which are extrapolated from a Gaussian smearing of 0.2 eV. Each energy had a search for lower electronic states. rev-vdW-DF2's also tested for a magnet, and the other methods have spin only where it found one. Wavenumbers are with the slab held still, so by the reduced mass the stretch of a bond to one of its atoms is too low, by up to about half where that atom is much the lighter. Reactants and products are each at their lowest found, and apart, from runs that aren't among those timed here. For a metal complex that any cycle doses, a whole silane, H2, O2, O3 and N2O, that is only among the forms in which it lands from the gas. Free molecules and solids were relaxed in rev-vdW-DF2 too, in cells and meshes of their own, and each method has one cutoff for them and the slab. Atoms count as bonded within 1.22 times the sum of their covalent radii plus 0.1 Å, and hollows of different stacking aren't told apart.", "search": "The learned potential PET-MAD began 18 scans and 40 guesses with the bonds half made, and refined the lowest, which it also tried at 24 other places. Another learned potential climbed from 32 copies of the lowest tops. DFT tried 3 of the lowest paths, and a lower one may exist. Moves between sites and conformers are taken to be faster than the step. One calculator jumped between all these structures, which is the likely cause of any warning on its trajectory's energy.", "known_errors": ["Against 15 barriers of small molecules on Ru, Rh, Ir and NiAl, derived from measurements (three are those of functionals that match molecular beams, one of them RPBE), the mean absolute error was 0.41 eV (46% of the mean size) in rev-vdW-DF2, 0.50 (55%) in r²SCAN+rVV10, 0.35 (39%) in optB88-vdW and 0.16 (18%) in RPBE. On average rev-vdW-DF2 put the 7 from the gas 0.56 eV (77%) too low, the 5 splittings on the surface 0.29 eV (31%) too low and the 3 recombinations 0.28 eV (22%) too high. In rev-vdW-DF2, 29 differences between them of over 0.2 eV (0.87 on average) were 58% off, and 86% had the right sign. So rev-vdW-DF2 missed our pass mark (0.2 eV and 25%, with differences under 50% off and 85% right in sign). RPBE met it. Trends between faces are barely tested. No measured case had a halogen, a precursor or a large ligand, or was on Mo or a silicide.", "In all 26 whole reactions that were checked against tabulated enthalpies (of metal halides, carbonyls and RuO₄), all four methods put the way from the gaseous precursor to the film too far uphill, by a mean 1.6 to 1.9 eV a molecule (47% to 57% of the mean size). Their spread doesn't show this error, and how it's shared among the steps is unknown.", "A random 162 steps were searched again on PET-MAD alone, about three times as hard and from another seed. In rev-vdW-DF2 its top was over 0.1 eV lower (about 14% of a typical barrier) in 24, and that much higher in 11. Only 10 of the lower ones were converged saddles that lead to the products, and those were at most 0.5 eV lower.", "As a test of the program alone, VASP made r²SCAN+rVV10 single points on the same structures for 1099 steps of smaller fragments without spin. Its barriers differed from our DFT code's by a mean 0.004 eV (0.6% of their mean size), and by at most 0.03."], "outcome": "The top is a saddle that was converged on DFT's forces, with a negative curvature along its mode. DFT relaxations from its two sides gave the structures before and after it. Those could stop at 0.05 eV/Å, so either may be a shelf and no true minimum.", "top_above_the_reactants_eV": {"rev-vdW-DF2": 0.67, "r²SCAN+rVV10": 0.67, "optB88-vdW": 0.78, "RPBE": 0.61, "range": "0.17 eV, 25% of their mean size (0.11 eV without RPBE)"}, "top_above_the_free_molecule_eV": {"rev-vdW-DF2": -1.81, "r²SCAN+rVV10": -2.38, "optB88-vdW": -1.7, "RPBE": 0.94, "range": "3.32 eV, 194% of their mean size (0.68 eV without RPBE)", "signs": "differ, but only by RPBE's"}, "reaction_energy_eV": {"rev-vdW-DF2": -0.61, "r²SCAN+rVV10": -0.7, "optB88-vdW": -0.52, "RPBE": -0.67, "range": "0.18 eV, 29% of their mean size (0.18 eV without RPBE)", "signs": "agree"}, "rates": {"about": "By transition-state theory, at kT/h over the highest in free energy of the top and the two sides, with no tunnelling, diffusion or count of equivalent paths. Where two fragments meet, a constant is per site, and is to be multiplied by both coverages. The adsorbate's atoms vibrate harmonically on a rigid slab, with imaginary modes and those under 50 cm⁻¹ raised to that, which understates the entropy of what is loosely bound.", "°C": [200, 300, 400], "forward": {"rev-vdW-DF2_zero_point_change_to_the_top_eV": -0.23, "rev-vdW-DF2_prefactor_over_the_top_at_300_°C_per_s": "4.1e+13", "log10_rate_constant_per_s": {"rev-vdW-DF2": [8.8, 9.7, 10.4], "r²SCAN+rVV10": [8.8, 9.7, 10.4], "optB88-vdW": [7.6, 8.8, 9.6], "RPBE": [9.4, 10.3, 10.9], "range": [1.8, 1.5, 1.3], "range_without_RPBE": [1.2, 0.9, 0.8]}}, "backward": {"rev-vdW-DF2_zero_point_change_to_the_top_eV": -0.1, "rev-vdW-DF2_prefactor_over_the_top_at_300_°C_per_s": "3.6e+13", "log10_rate_constant_per_s": {"rev-vdW-DF2": [0.9, 3.2, 4.8], "r²SCAN+rVV10": [-0.1, 2.4, 4.1], "optB88-vdW": [0.7, 3.0, 4.6], "RPBE": [0.9, 3.2, 4.8], "range": [1.0, 0.8, 0.7], "range_without_RPBE": [1.0, 0.8, 0.7]}}, "from_the_gas": {"about": "Of an ideal gas that is trapped at every collision, and then either leaves or takes this step, on 15 sites a nm².", "collisions_per_site_and_s_at_10_Pa": [4300.0, 3900.0, 3600.0], "log10_chance_per_collision": {"rev-vdW-DF2": [0.0, 0.0, 0.0], "r²SCAN+rVV10": [0.0, 0.0, 0.0], "optB88-vdW": [0.0, 0.0, 0.0], "RPBE": [-14.5, -12.9, -11.8], "range": [14.5, 12.9, 11.8], "range_without_RPBE": [0.0, 0.0, 0.0]}}}, "in_rev-vdW-DF2": {"apart": {"Ir(C2H4)2(acac)*": "Ir to 3 Ir; C to 1 Ir (×2); O to 1 Ir", "Ir(CH3C(O)CC(CH3)O)(C2H4)2*": "Ir to 3 Ir; C to 1 Ir (×2); O to 1 Ir (×2)", "H*": "H to 1 Ir"}, "along_the_path": {"before": {"eV_against_the_top_on_the_structures_mesh": -0.68, "parting_C20–H21_Å": 1.1, "bonded": "Ir to 3 Ir; C to 1 Ir (×2); O to 1 Ir"}, "top": {"eV_against_the_top_on_the_structures_mesh": 0.0, "parting_C20–H21_Å": 1.59, "bonded": "Ir to 3 Ir; C to 1 Ir; O to 1 Ir; C to 2 Ir; H to 1 Ir"}, "after": {"eV_against_the_top_on_the_structures_mesh": -0.42, "parting_C20–H21_Å": 2.53, "bonded": "Ir to 3 Ir; C to 1 Ir; O to 1 Ir; C to 2 Ir; H to 1 Ir"}}, "at_the_top": {"bonds_to_the_slab_Å": {"Ir1–Ir(s)": [2.66, 2.67, 2.69], "C18–Ir(s)": [2.12], "O19–Ir(s)": [2.07], "C20–Ir(s)": [2.07, 2.36], "H21–Ir(s)": [1.65]}, "own_bonds_Å": {"Ir1–C2": 2.17, "Ir1–C5": 2.17, "C2–C5": 1.41, "Ir1–C8": 2.12, "Ir1–C11": 2.14, "C8–C11": 1.43, "C14–C18": 1.51, "Ir1–O19": 2.31, "C18–O19": 1.42, "C18–C20": 1.52, "C20–C22": 1.52, "C22–C23": 1.5, "C22–O27": 1.23}, "bader_charge_e": -0.21, "bader_charges_e": {"Ir1": 0.49, "C2": -0.09, "C5": -0.09, "C8": -0.09, "C11": -0.09, "C14": 0.03, "C18": 0.39, "O19": -0.91, "C20": -0.22, "C22": 0.96, "C23": -0.01, "O27": -1.08}, "work_function_eV": {"clean": 5.75, "with_it": 4.97}, "d_band_centre_of_the_bonded_atoms_when_clean_eV": -2.13, "largest_move_of_a_slab_atom_Å": 0.18, "wavenumbers_cm-1": "809i 56 67 82 86 90 98 115 122 131 139 152 171 175 212 225 239 244 262 299 358 372 395 425 467 468 504 511 551 592 607 638 716 730 765 784 786 800 866 884 892 945 948 953 973 980 987 1005 1062 1128 1151 1164 1165 1179 1203 1306 1336 1360 1395 1396 1409 1414 1424 1453 1472 1638 1922 2765 2864 2927 2973 2981 3002 3013 3023 3033 3036 3049 3082 3103 3120", "structure_Å": "Ir1 0.00 0.00 2.19; C2 -0.19 -1.01 4.10; H3 0.44 -0.57 4.87; H4 -1.26 -1.05 4.34; C5 0.36 -1.91 3.17; H6 -0.28 -2.67 2.70; H7 1.42 -2.15 3.18; C8 1.70 0.90 3.08; H9 2.20 0.24 3.78; H10 2.39 1.36 2.35; C11 0.53 1.64 3.46; H12 0.31 2.57 2.93; H13 0.11 1.56 4.46; C14 -4.32 -0.98 3.12; H15 -5.39 -0.75 3.04; H16 -4.19 -2.07 3.07; H17 -3.93 -0.61 4.08; C18 -3.56 -0.32 1.99; O19 -2.19 -0.72 2.03; C20 -3.75 1.17 1.77; H21 -5.33 1.37 1.82; C22 -3.46 2.05 2.98; C23 -4.15 3.37 3.17; H24 -5.24 3.23 3.28; H25 -4.01 4.04 2.29; H26 -3.74 3.87 4.06; O27 -2.64 1.63 3.79; Ir(s) -1.42 -0.85 0.11; Ir(s) 1.39 -0.79 0.05; Ir(s) -0.02 1.62 0.05; Ir(s) -4.14 -0.85 0.02; Ir(s) -5.45 1.57 0.18; Ir(s) -2.74 1.66 0.04"}}, "notes": ["Whatever has over nine atoms other than H is in a wider cell than the rest. Each energy is taken against its own cell's clean slab.", "In RPBE the reactant lies above the free molecule at this structure, so that method's rates here mean little."], "doubts": ["Some of these results are doubtful; see the notes after them."], "notes_on_the_results": {"doubts": ["On PET-MAD the molecule broke as it landed in 23 of 112 tries, so it probably also has a faster way to split than this one."]}, "run_times": ["a search for a fragment's poses with the learned potential PET-MAD (177 atoms): 3,212 s on 16 vCPUs (AMD EPYC).", "a search for a step's saddles with the learned potential PET-MAD (177 atoms): 1,597 s on 16 vCPUs (AMD EPYC).", "rev-vdW-DF2 search for a saddle and its ends in our DFT code, with the learned potential PET-MAD choosing the steps (177 atoms): 4,366 s on 16 vCPUs (AMD EPYC).", "rev-vdW-DF2 relaxation of a slab in our DFT code (150 atoms): 177 s on 16 vCPUs (AMD EPYC).", "a run of our DFT code that needed more memory, 2 runs (150 to 177 atoms): 260 to 416 s each on 16 vCPUs (AMD EPYC).", "rev-vdW-DF2 single point on a slab in our DFT code, with a search for lower electronic states, 2 runs (150 to 177 atoms): 962 to 1,178 s each on 32 vCPUs (AMD EPYC, Intel Xeon).", "r²SCAN+rVV10 single point on a slab in our DFT code, with a search for lower electronic states, 2 runs (150 to 177 atoms): 475 to 1,085 s each on 16 vCPUs (AMD EPYC).", "optB88-vdW single point on a slab in our DFT code, with a search for lower electronic states, 2 runs (150 to 177 atoms): 189 to 354 s each on 16 vCPUs (AMD EPYC).", "RPBE single point on a slab in our DFT code, with a search for lower electronic states, 2 runs (150 to 177 atoms): 123 to 317 s each on 16 vCPUs (AMD EPYC).", "rev-vdW-DF2 single point on a slab in our DFT code, with a search for lower electronic states (150 atoms): 111 s on 16 vCPUs (AMD EPYC).", "searches for saddles and their ends with a learned potential, and not DFT (177 atoms): 23 s on one shared H100.", "rev-vdW-DF2 force constants of an adsorbate by finite differences in our DFT code, 5 runs (177 atoms): 2,448 to 2,902 s each on 16 vCPUs (AMD EPYC)."]}